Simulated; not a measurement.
{"formula": "Sr2InSnO6", "space_group": "P2_1/c", "property": "relaxed structure and formation energy", "method": {"name": "r²SCAN", "program": "dft", "known_error": "On oxides and halides in our tests, it missed measured formation enthalpies by 0.07 eV per atom and volumes by 1% on average. Its competing phases and elements may have used any of our builds. Put on one zero, their energies agreed within 0.13 meV per atom in nine of ten, but about one magnetic run in fifty ended in another state."}, "notes": ["A learned potential took the relaxation's first steps, and DFT finished it. No distortion of lower symmetry was looked for, except any that an order of spins or orbitals brings, so the crystal may be unstable against one.", "The values with spin–orbit coupling rest on a further run, with no atom moved and the spins started along c. All the others leave it out.", "The hull is built from a list of measured and predicted phases of these elements, in the same method. Most of those were relaxed by a learned potential and then loosely by DFT, which in a few left the potential's cell as it was.", "The states at the Fermi level are averaged over about 0.1 eV.", "A label such as O1 counts that element's sites, in the structure's order.", "Our list of phases has no other structure of this formula, so none was compared.", "r²SCAN can give a metal moments that are too large, or that the real one lacks, and can choose the wrong order."], "caution": "Some of these results are doubtful; see the notes after them.", "structure": {"cell": {"a": 5.821, "b": 5.791, "c": 10.021, "beta": 125.23}, "sites": [["Sr", "4e", 0.2417, 0.0327, 0.7489], ["In", "2a", 0, 0, 0], ["Sn", "2d", 0.5, 0, 0.5], ["O", "4e", 0.1808, 0.2102, 0.46], ["O", "4e", 0.2475, 0.7221, 0.457], ["O", "4e", 0.3334, 0.0199, 0.2556]], "relaxed_in": "r²SCAN", "before_relaxation": {"source": "a calculated one from the Alexandria database", "space_group": "P2_1/c", "cell": {"a": 5.864, "b": 5.912, "c": 10.134, "beta": 125.2}, "sites": [["Sr", "4e", 0.2393, 0.0386, 0.7491], ["In", "2a", 0, 0, 0], ["Sn", "2d", 0.5, 0, 0.5], ["O", "4e", 0.1745, 0.2076, 0.4569], ["O", "4e", 0.2476, 0.7199, 0.4536], ["O", "4e", 0.3402, 0.0263, 0.2559]]}}, "values": {"formation_energy_eV_per_atom": -2.236, "energy_above_hull_meV_per_atom": 104, "cohesive_energy_eV_per_atom": 4.87, "band_gap_eV": 0.0, "states_at_fermi_level_per_eV_per_atom": 0.67, "unenhanced_sommerfeld_coefficient_mJ_per_K2_per_mol_of_atoms": 1.57, "density_g_per_cm3": 6.08, "volume_Å3_per_atom": 13.79, "magnetic_order": "ferromagnetic", "kind_of_order_is_decided_in_this_method": true, "net_moment_μB_per_formula_unit": 1.0, "formation_energy_with_spin_orbit_eV_per_atom": -2.234, "band_gap_with_spin_orbit_eV": 0.0, "states_at_fermi_level_with_spin_orbit_per_eV_per_atom": 0.67, "dimensions_of_bonding": 3, "is_polar": false, "nearest_neighbours_Å": {"Sn–O": 2.05, "In–O": 2.14, "Sr–O": 2.52}, "neighbours": {"Sr": "10 O at 2.52 to 3.34 Å [2 more O at 3.45 to 3.46 Å]", "In": "6 O (2 at 2.14 and 4 at 2.15 Å) [InO₆ octahedron]", "Sn": "6 O (4 at 2.05 and 2 at 2.06 Å) [SnO₆ octahedron]", "O1": "1 Sn at 2.06 Å, 1 In at 2.14 Å (Sn–O–In 156°) and 3 Sr (1 at 2.54, 1 at 2.77 and 1 at 2.90 Å)", "O2": "1 Sn at 2.05 Å, 1 In at 2.15 Å (Sn–O–In 155°) and 3 Sr (1 at 2.54, 1 at 2.76 and 1 at 2.94 Å)", "O3": "1 Sn at 2.05 Å, 1 In at 2.15 Å (Sn–O–In 154°) and 4 Sr (2 at 2.52 to 2.64 and 2 at 3.24 to 3.34 Å)"}, "shortest_distances_of_other_pairs_Å": {"Sr–In": 3.39, "Sr–Sn": 3.4}, "lowest_mixture_of_other_formulas": [{"formula": "SrSnO3", "space_group": "Pnma", "share_of_atoms": 0.5, "formation_energy_eV_per_atom": -2.482, "structure_is_from": "the Materials Project"}, {"formula": "SrIn2O4", "space_group": "Pnma", "share_of_atoms": 0.35, "formation_energy_eV_per_atom": -2.242, "structure_is_from": "the Materials Project"}, {"formula": "SrO2", "space_group": "C2/c", "share_of_atoms": 0.15, "formation_energy_eV_per_atom": -2.097, "structure_is_from": "OQMD"}], "energy_above_that_mixture_meV_per_atom": 104}, "notes_on_the_results": {"notes": ["Through its 10 O, Sr shares faces with 2 Sr, 2 In and 2 Sn, edges with 4 Sr, 2 In and 2 Sn, and corners with 8 Sr. Through its 6 O, In shares faces with 4 Sr, edges with 4 Sr, and corners with 6 Sn. Through its 6 O, Sn shares faces with 4 Sr, edges with 4 Sr, and corners with 6 In.", "The formation energy is relative to fcc Sr (ferromagnetic in r²SCAN, unlike the real metal; the moments lower that metal by about 8 meV per Sr atom), tetragonal In, grey Sn and O₂ molecules.", "The SrO₂ in the mixture lies 9 meV per atom below a measured form, which is in space group I4/mmm (COD 1010114).", "The crystal's carriers and moments are those of holes in its anions' p bands. A functional without exact exchange spreads such holes too far, and so can a hybrid on the same symmetric structure. A real crystal would probably trap them, on single anions or in bonds between two, and not be a magnetic metal."]}, "run_times": {"relaxation_and_ground_state": ["The learned potential PET-MAD, first guess at the structure, which DFT may not use (20 atoms): 9 s on 4 vCPUs (Intel Xeon).", "r²SCAN single point, 2 runs (20 atoms): 11 s (36 k-points, spin-polarised) and 11 s (96 k-points, light settings) on 4 vCPUs (AMD EPYC).", "r²SCAN single point, 34 runs: from 8 s to 33 s (both of those: 20 atoms, 96 k-points, spin-polarised, light settings) on 16 vCPUs, summing to 9.7 min.", "r²SCAN relaxation, 2 runs (20 atoms, 5 steps): 22 s (150 k-points, spin-polarised) and 29 s (350 k-points) on 16 vCPUs (AMD EPYC).", "r²SCAN single point with band energies, 2 runs (20 atoms, 350 k-points, spin-polarised): 26 s (bands at 10 k-points) and 43 s (bands at 226 k-points) on 16 vCPUs (AMD EPYC).", "r²SCAN single point with density of states (20 atoms, 64 k-points, 512-point k-mesh for the density of states, spin-polarised): 21 s on 16 vCPUs (AMD EPYC).", "r²SCAN+SOC single point with density of states (20 atoms, 64 k-points, 512-point k-mesh for the density of states): 87 s on 16 vCPUs (AMD EPYC).", "Together these used 3.6 vCPU-hours."]}}